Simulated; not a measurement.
{"title": "SiH₂Cl₂(g) + H* → SiHCl₂* + H₂(g), at a surface Ge atom on H-covered Ge(001)-2×1", "sort": "exchange with a surface group", "process": "epitaxy on Ge from the vapour, or its doping, pretreatment or contamination", "equation": "SiH₂Cl₂(g) + H* → SiHCl₂* + H₂(g)", "surface": "H-covered Ge(001)-2×1: rows of dimers, eight to a cell. Each dangling bond bears H. The site is a surface Ge atom. In the equation, * marks a group on the surface.", "molecules": ["dichlorosilane"], "series": [{"series": "exchange with a surface group, as the reaction changes (crystal: Ge; face: (001)-2×1; cover of the other sites: H; at a surface Ge atom)", "what_changes": "the reaction", "here": "SiH₂Cl₂(g) + H* → SiHCl₂* + H₂(g)"}, {"series": "exchange with a surface group, as the crystal changes (reaction: SiH₂Cl₂(g) + H* → SiHCl₂* + H₂(g); face: (001)-2×1; cover of the other sites: H)", "what_changes": "the crystal", "here": "Ge, at a surface Ge atom"}, {"series": "exchange with a surface group, as the face changes (reaction: SiH₂Cl₂(g) + H* → SiHCl₂* + H₂(g); crystal: Ge; cover of the other sites: H; at a surface Ge atom)", "what_changes": "the face", "here": "(001)-2×1"}, {"series": "exchange with a surface group, as the site's atoms change (reaction: SiH₂Cl₂(g) + H* → SiHCl₂* + H₂(g); crystal: Ge; face: (001)-2×1; cover of the other sites: H)", "what_changes": "the site's atoms", "here": "at a surface Ge atom"}], "method": {"slab": "The slab has 7 atomic layers, and was built at the bulk's r²SCAN+rVV10 lattice constants. Its lowest two layers are held, as is the underside's ending of H. The top's reconstruction and cover were chosen, and weren't tested against others. For this record DFT relaxed all but the 64 held atoms of the slab's 160 (Ge₁₁₂H₄₈), in a periodic cell of 16.00 by 16.00 Å at 90° (2.56 nm²) that is 30 Å high.", "dft": "Plane-wave PAW DFT in our DFT code, with a cutoff of 510 eV (around which the plane waves fade out), the single k-point (0.25, 0.25), Gaussian smearing of 0.02 eV and a dipole correction. Each gas is one molecule in a box, at the same cutoff. Structures were converged on r²SCAN+rVV10's own forces, to 0.03 eV/Å unless a doubt says otherwise, by our optimiser, in which a learned potential only chooses the next point. Each energy is then a single point with a search for lower electronic states, magnetic ones included. The values in HSE06-D3(BJ), rev-vdW-DF2, RPBE and ωB97M-V are such single points on r²SCAN+rVV10's structures, and not those methods' own minima or saddles. RPBE has no dispersion term, so can put a state that dispersion binds, as it does a large adsorbed molecule, far too high.", "search": "Paths were searched with the potential PET-MAD (PET-MAD-S 1.6, learned from r²SCAN without spin), with D3(BJ) added. From 2 choices of reacting atoms it relaxed 112 poses with the bonds half made, tried to climb from 20 of them to saddles, and drove the bonds from 10 other starts, and found 11 paths, repeats included. The choices were of these sorts: the two bonds swap partners; the molecule's Si atom gives one of its own H atoms to the leaving group, and takes the surface's. 4 of the lowest paths were then tried in DFT. The record gives one that runs downhill from the gas if there is one, and otherwise the lowest, preferring those without side reactions. Each saddle has a negative curvature in DFT, and was followed down on both sides. A lower path, or another reaction altogether, may exist. Any barrier between the gas and the path's start wasn't searched for in DFT.", "clusters": "A value “on a cluster” is the slab's in ωB97M-V, plus the named method's less ωB97M-V's on H12Cl2Ge4Si, which is cut from each structure around the reacting atoms, with H on its 8 cut bonds. A gas is its own cluster. Those runs are our DFT code's, all-electron and scalar-relativistic, with the functionals in x2c-TZVPPall with added diffuse functions, and with no counterpoise correction. CCSD(T) is on restricted Hartree–Fock orbitals, with a frozen core and frozen natural orbitals, in x2c-TZVPPall, and MP2 adds the step to x2c-QZVPPall with diffuse functions, without extrapolating. Whatever the cluster leaves out, such as most of a molecule's binding by dispersion, stays the hybrid's. As a test of the cut, the change from r²SCAN+rVV10 to ωB97M-V in the barrier differs by 0.00 eV between cluster and slab, or 0% of that value.", "zero_point_terms": "They are harmonic, from the vibrations of 11 atoms at and around the reacting bonds, with all the others held. Each is for r²SCAN+rVV10's own states, and needn't suit a method whose value is between others.", "warnings": "The optimiser's points go through the program's interface for dynamics, which can warn of a trajectory's energy whenever the search jumps to an unrelated structure. A real change of electronic state at a given structure shows against its single point, and is then listed as a doubt."}, "known_errors": ["This sort of step hasn't been checked against measurements. Where 17 of our saddles' energies from the gas were set against experiments, mostly for small molecules on silicon and metals, r²SCAN+rVV10 was off by 0.38 eV on average (70% of their mean size), and too low in 16. On the same structures the error was 0.30 eV (55%) in rev-vdW-DF2, 0.28 eV (51%) in RPBE.", "In 94 random steps of this kind, a second search with two to four times the tries found a path more than 0.1 eV lower, or one with no barrier, in 6, where barriers averaged 1.0 eV. Six slower ones hadn't ended, and neither search can find a mechanism that wasn't among its routes.", "On our structures, mostly of non-metals, VASP's single points repeated 133 of r²SCAN+rVV10's barriers to 0.008 eV on average (1% of their mean size), and 159 reaction energies to 0.012 eV (1%). A finer k-mesh moved such values by under 0.01 eV on average (under 1%), and by 0.17 eV at most.", "Energies are electronic ones, extrapolated to no smearing, with no zero-point, thermal or entropy terms and no spin–orbit coupling. They hold for this slab and coverage, and the slab's size wasn't varied for this case."], "doubts": ["Some of these results are doubtful; see the notes after them."], "reacting_bonds": {"site_and_mechanism": "the two bonds swap partners", "bonds_to_form": ["Si161–Ge11", "H164–H159"], "bonds_to_break": ["Si161–H164", "Ge11–H159"]}, "outcome": "One saddle was found on the path.", "values": [{"quantity": "barrier", "definition": "The energy of the saddle less that of the path's start.", "eV": {"r²SCAN+rVV10": 2.12, "CCSD(T) on a cluster": 2.51, "HSE06-D3(BJ)": 2.13, "rev-vdW-DF2": 2.03, "RPBE": 2.23, "ωB97M-V": 2.5}, "agreement": "The slab's 4 methods with dispersion span 0.47 eV, or 22% of r²SCAN+rVV10's value.", "zero_point_term_to_add_eV": {"r²SCAN+rVV10": -0.07}}, {"quantity": "saddle's energy from the gas", "definition": "The energy of the saddle less that of the reactants apart. It's negative where the saddle lies below the gas's level.", "eV": {"r²SCAN+rVV10": 1.85, "CCSD(T) on a cluster": 2.18, "HSE06-D3(BJ)": 1.74, "rev-vdW-DF2": 1.79, "RPBE": 2.48, "ωB97M-V": 2.15}, "agreement": "The slab's 4 methods with dispersion agree on the sign, and span 0.41 eV, or 22% of r²SCAN+rVV10's value. RPBE, without dispersion, has the same sign as r²SCAN+rVV10.", "zero_point_term_to_add_eV": {"r²SCAN+rVV10": -0.05}}, {"quantity": "reverse barrier", "definition": "The energy of the saddle less that of the path's end.", "eV": {"r²SCAN+rVV10": 2.35, "CCSD(T) on a cluster": 2.73, "HSE06-D3(BJ)": 2.42, "rev-vdW-DF2": 2.3, "RPBE": 2.31, "ωB97M-V": 2.69}, "agreement": "The slab's 4 methods with dispersion span 0.39 eV, or 17% of r²SCAN+rVV10's value.", "zero_point_term_to_add_eV": {"r²SCAN+rVV10": 0.02}}, {"quantity": "largest rise", "definition": "Each method's own largest rise from one state to a later one, between the reactants and the products, among the states that it calculated. In r²SCAN+rVV10 it's from the path's start to the saddle.", "eV": {"r²SCAN+rVV10": 2.12, "CCSD(T) on a cluster": 2.51, "HSE06-D3(BJ)": 2.13, "rev-vdW-DF2": 2.03, "RPBE": 2.48, "ωB97M-V": 2.5}, "agreement": "The slab's 4 methods with dispersion span 0.47 eV, or 22% of r²SCAN+rVV10's value.", "zero_point_term_to_add_eV": {"r²SCAN+rVV10": -0.07}}, {"quantity": "adsorption energy", "definition": "The energy of the path's start less that of the reactants apart. It's negative where the gas binds, before it reacts. Only places near the reacting sites were searched.", "eV": {"r²SCAN+rVV10": -0.27, "CCSD(T) on a cluster": -0.33, "HSE06-D3(BJ)": -0.39, "rev-vdW-DF2": -0.24, "RPBE": 0.24, "ωB97M-V": -0.34}, "agreement": "The slab's 4 methods with dispersion agree on the sign, and span 0.15 eV, or 56% of r²SCAN+rVV10's value. RPBE, without dispersion, has the opposite sign to r²SCAN+rVV10.", "zero_point_term_to_add_eV": {"r²SCAN+rVV10": 0.02}}, {"quantity": "reaction energy", "definition": "The energy of the products apart less that of the reactants apart. It's negative where the step releases energy. The surface after was relaxed from this path's end, and may not be in its lowest form.", "eV": {"r²SCAN+rVV10": -0.43, "CCSD(T) on a cluster": -0.45, "HSE06-D3(BJ)": -0.59, "rev-vdW-DF2": -0.46, "RPBE": 0.05, "ωB97M-V": -0.42}, "agreement": "The slab's 4 methods with dispersion agree on the sign, and span 0.17 eV, or 40% of r²SCAN+rVV10's value. RPBE, without dispersion, has the opposite sign to r²SCAN+rVV10.", "zero_point_term_to_add_eV": {"r²SCAN+rVV10": -0.13}}, {"quantity": "reaction energy before anything leaves", "definition": "The energy of the path's end less that of the reactants apart.", "eV": {"r²SCAN+rVV10": -0.5, "CCSD(T) on a cluster": -0.55, "HSE06-D3(BJ)": -0.68, "rev-vdW-DF2": -0.51, "RPBE": 0.16, "ωB97M-V": -0.53}, "agreement": "The slab's 4 methods with dispersion agree on the sign, and span 0.18 eV, or 36% of r²SCAN+rVV10's value. RPBE, without dispersion, has the opposite sign to r²SCAN+rVV10.", "zero_point_term_to_add_eV": {"r²SCAN+rVV10": -0.07}}, {"quantity": "desorption energy of what leaves", "definition": "The energy of the products apart less that of the path's end. It includes the surface's relaxation afterwards, and no barrier to it was searched for.", "eV": {"r²SCAN+rVV10": 0.07, "CCSD(T) on a cluster": 0.1, "HSE06-D3(BJ)": 0.1, "rev-vdW-DF2": 0.05, "RPBE": -0.11, "ωB97M-V": 0.11}, "agreement": "The slab's 4 methods with dispersion agree on the sign, and span 0.06 eV. RPBE, without dispersion, has the opposite sign to r²SCAN+rVV10.", "zero_point_term_to_add_eV": {"r²SCAN+rVV10": -0.06}}], "rate_constants": {"about": "log₁₀ of rates in s⁻¹ over one saddle at one site, by harmonic transition-state theory. Each takes its method's energies, and r²SCAN+rVV10's quantum vibrations of the atoms that the zero-point terms cover, with those under 50 cm⁻¹ raised to that. The spread is that of the methods with dispersion. It isn't the whole error, since tunnelling, other paths, anharmonic motion and the other atoms' entropy are left out. None is given where a barrier is too low for the theory, or from a molecule that the method binds by under 3kT. They haven't been checked against measurements, and aren't rates of growth or etching.", "tables": [{"of": "From the gas over the saddle. It's for a free site and an ideal gas at 1 Torr, and holds while adsorbed molecules mostly desorb again. None is given where they would mostly fill the site.", "rates": [{"celsius": 300, "log10_per_second": {"r²SCAN+rVV10": -14.7, "CCSD(T) on a cluster": -17.6, "HSE06-D3(BJ)": -13.7, "rev-vdW-DF2": -14.2, "RPBE": -20.2, "ωB97M-V": -17.4}, "spread_in_decades": 3.9}, {"celsius": 400, "log10_per_second": {"r²SCAN+rVV10": -12.2, "CCSD(T) on a cluster": -14.7, "HSE06-D3(BJ)": -11.3, "rev-vdW-DF2": -11.7, "RPBE": -16.9, "ωB97M-V": -14.5}, "spread_in_decades": 3.4}, {"celsius": 500, "log10_per_second": {"r²SCAN+rVV10": -10.3, "CCSD(T) on a cluster": -12.5, "HSE06-D3(BJ)": -9.6, "rev-vdW-DF2": -9.9, "RPBE": -14.4, "ωB97M-V": -12.3}, "spread_in_decades": 2.9}]}, {"of": "From the path's start over the saddle. The molecule can desorb instead, so this doesn't rank gases by how readily they react.", "rates": [{"celsius": 300, "log10_per_second": {"r²SCAN+rVV10": -5.9, "CCSD(T) on a cluster": -9.3, "HSE06-D3(BJ)": -6.0, "rev-vdW-DF2": -5.1, "RPBE": null, "ωB97M-V": -9.2}, "spread_in_decades": 4.2}, {"celsius": 400, "log10_per_second": {"r²SCAN+rVV10": -3.2, "CCSD(T) on a cluster": -6.1, "HSE06-D3(BJ)": -3.2, "rev-vdW-DF2": -2.5, "RPBE": null, "ωB97M-V": -6.0}, "spread_in_decades": 3.6}, {"celsius": 500, "log10_per_second": {"r²SCAN+rVV10": -1.2, "CCSD(T) on a cluster": -3.7, "HSE06-D3(BJ)": -1.2, "rev-vdW-DF2": -0.6, "RPBE": null, "ωB97M-V": -3.6}, "spread_in_decades": 3.1}]}]}, "states": {"about": "All of these are r²SCAN+rVV10's, unless a key names another method. An atom's number is its place in the cell, and a bonded neighbour is any atom within about 1.3 times the sum of the covalent radii, which at a saddle can be a mere contact. Energies count from the surface before the step, with any arriving gas far away. An imaginary wavenumber is from DFT's curvature along a direction that the optimiser's model gave, so its size is a lower limit. Stiff vibrations are the harmonic ones above 1300 cm⁻¹, of the atoms around the reacting bonds alone. Bader's charges are left out where their basins were doubtful, and on a slab with covalent bonds between like atoms, where their signs can mislead. Löwdin's are on another scale, and are too positive by the electrons that their orbitals miss, as their mean shows. A slab's gap and edges are those of the whole thin slab at its k-points, surface states and underside included, so they aren't the material's own. Those points omit Γ, so they can overstate even the slab's gap, and serve only to compare states. Where a molecule has no bound empty level, its LUMO is a state of its box. The dipole is the whole cell's, and is positive where its positive end is on top.", "in_order": [{"state": "the surface before the step", "is": "a minimum", "lengths_Å": {"Ge11–H159": 1.54}, "stiff_vibrations_per_cm": [2048, 2054], "bonded_neighbours_Å": {"Ge11": "H159 1.54, Ge23 2.45, Ge27 2.45, Ge12 2.50", "H159": "Ge11 1.54"}, "loewdin_charges_e": {"Ge11": 0.1, "H159": -0.02, "mean of all atoms": 0.03}, "gap_eV": {"r²SCAN+rVV10": 1.78, "HSE06-D3(BJ)": 2.17}, "band_edges_from_the_vacuum_eV": {"r²SCAN+rVV10": {"highest_filled": -5.12, "lowest_empty": -3.34}, "HSE06-D3(BJ)": {"highest_filled": -5.29, "lowest_empty": -3.12}}, "dipole_e_Å": 0.2}, {"state": "the arriving gas", "is": "a molecule of SiH₂Cl₂", "lengths_Å": {"Si161–H164": 1.47}, "stiff_vibrations_per_cm": [2268, 2280], "bonded_neighbours_Å": {"Si161": "H164 1.47, H165 1.47, Cl162 2.04, Cl163 2.04", "H164": "Si161 1.47"}, "loewdin_charges_e": {"Si161": 0.97, "H164": -0.08, "mean of all atoms": 0.07}, "homo_lumo_gap_eV": {"r²SCAN+rVV10": 7.38, "HSE06-D3(BJ)": 8.03}}, {"state": "the path's start", "is": "a minimum", "energy_eV": -0.27, "lengths_Å": {"Si161–Ge11": 4.3, "H164–H159": 2.51, "Si161–H164": 1.47, "Ge11–H159": 1.54}, "stiff_vibrations_per_cm": [2050, 2071, 2267, 2280], "bonded_neighbours_Å": {"Ge11": "H159 1.54, Ge27 2.44, Ge23 2.45, Ge12 2.49", "H159": "Ge11 1.54", "Si161": "H164 1.47, H165 1.47, Cl163 2.04, Cl162 2.05", "H164": "Si161 1.47"}, "loewdin_charges_e": {"Ge11": 0.1, "H159": -0.04, "Si161": 0.95, "H164": -0.08, "mean of all atoms": 0.03}, "gap_eV": {"r²SCAN+rVV10": 1.78, "HSE06-D3(BJ)": 2.17}, "dipole_e_Å": 0.38}, {"state": "the saddle", "is": "a saddle", "energy_eV": 1.85, "lengths_Å": {"Si161–Ge11": 2.75, "H164–H159": 1.22, "Si161–H164": 1.64, "Ge11–H159": 1.82}, "angles_deg": {"H164–Si161–Ge11": 83, "H159–Ge11–Si161": 34, "Si161–H164–H159": 66, "Ge11–H159–H164": 171}, "imaginary_wavenumber_per_cm": 1048, "stiff_vibrations_per_cm": [1558, 1722, 2077, 2255], "bonded_neighbours_Å": {"Ge11": "H159 1.82, Ge23 2.46, Ge27 2.47, Ge12 2.50, Si161 2.75", "H159": "Si161 1.60, Ge11 1.82", "Si161": "H165 1.47, H159 1.60, H164 1.64, Cl162 2.06, Cl163 2.15, Ge11 2.75", "H164": "Si161 1.64"}, "loewdin_charges_e": {"Ge11": 0.01, "H159": 0.09, "Si161": 0.89, "H164": -0.11, "mean of all atoms": 0.03}, "gap_eV": {"r²SCAN+rVV10": 1.78, "HSE06-D3(BJ)": 2.17}, "dipole_e_Å": -0.02}, {"state": "the path's end", "is": "a minimum", "energy_eV": -0.5, "lengths_Å": {"Si161–Ge11": 2.37, "H164–H159": 0.74, "Si161–H164": 3.25, "Ge11–H159": 3.87}, "stiff_vibrations_per_cm": [2059, 2233, 4372], "bonded_neighbours_Å": {"Ge11": "Si161 2.37, Ge27 2.46, Ge23 2.46, Ge12 2.50", "H159": "H164 0.74", "Si161": "H165 1.48, Cl163 2.06, Cl162 2.06, Ge11 2.37", "H164": "H159 0.74"}, "loewdin_charges_e": {"Ge11": -0.06, "H159": 0.03, "Si161": 0.81, "H164": 0.02, "mean of all atoms": 0.03}, "gap_eV": {"r²SCAN+rVV10": 1.77, "HSE06-D3(BJ)": 2.17}, "dipole_e_Å": 0.07}, {"state": "the surface after the step", "is": "a minimum", "lengths_Å": {"Si161–Ge11": 2.37}, "stiff_vibrations_per_cm": [2060, 2224], "bonded_neighbours_Å": {"Ge11": "Si161 2.37, Ge23 2.45, Ge27 2.45, Ge12 2.50", "Si161": "H165 1.48, Cl163 2.06, Cl162 2.06, Ge11 2.37"}, "loewdin_charges_e": {"Ge11": -0.06, "Si161": 0.82, "mean of all atoms": 0.03}, "gap_eV": {"r²SCAN+rVV10": 1.77, "HSE06-D3(BJ)": 2.17}, "band_edges_from_the_vacuum_eV": {"r²SCAN+rVV10": {"highest_filled": -5.2, "lowest_empty": -3.43}, "HSE06-D3(BJ)": {"highest_filled": -5.38, "lowest_empty": -3.22}}, "dipole_e_Å": 0.07}, {"state": "the leaving gas", "is": "a molecule of H₂", "lengths_Å": {"H164–H159": 0.74}, "stiff_vibrations_per_cm": [4431], "bonded_neighbours_Å": {"H159": "H164 0.74", "H164": "H159 0.74"}, "loewdin_charges_e": {"H159": 0.04, "H164": 0.04, "mean of all atoms": 0.04}, "homo_lumo_gap_eV": {"r²SCAN+rVV10": 10.91, "HSE06-D3(BJ)": 11.49}}]}, "structures": {"about": "Positions in Å of the reacting groups and the atoms that hold them, with the vacuum along +z. The slab is periodic in its plane, so two bonded atoms may be printed a cell apart. The minima and saddles are r²SCAN+rVV10's.", "the path's start": "Ge11 8.76 8.02 15.31; Ge12 11.25 8.00 15.33; Ge23 8.11 5.99 14.10; Ge27 8.12 10.01 14.05; H159 8.21 8.09 16.75; Si161 7.36 6.66 19.14; Cl162 6.08 5.95 17.71; Cl163 9.27 6.02 18.79; H164 7.34 8.13 19.10; H165 6.92 6.12 20.44", "the saddle": "Ge11 8.80 8.00 15.29; Ge12 11.30 8.02 15.34; Ge23 8.11 5.97 14.09; Ge27 8.11 10.01 14.03; H159 7.55 8.54 16.50; Si161 7.73 7.64 17.80; Cl162 6.22 6.24 17.79; Cl163 9.38 6.30 18.09; H164 6.63 8.75 17.28; H165 8.04 8.54 18.93", "the path's end": "Ge11 8.79 7.99 15.32; Ge12 11.28 8.00 15.31; Ge23 8.13 5.99 14.06; Ge27 8.11 10.01 14.09; H159 6.18 10.36 16.94; Si161 8.10 7.65 17.56; Cl162 6.27 6.70 17.56; Cl163 9.46 6.39 18.45; H164 5.73 9.77 16.87; H165 7.98 8.83 18.44"}, "notes_on_the_results": {"doubts": ["Another proposed path, which might be lower, came to nothing in DFT. It reacted in another way first."]}, "run_times": ["relaxations with the learned potential PET-MAD and D3(BJ) (160 atoms): 31 s on 8 vCPUs (AMD EPYC).", "search for the step's paths with the learned potential PET-MAD and D3(BJ) (165 atoms): 6,537 s on 16 vCPUs (AMD EPYC).", "r²SCAN+rVV10 relaxation in our DFT code, with the learned potential PET-MAD choosing the steps, 5 runs (160 to 165 atoms): 110 to 399 s each on 16 vCPUs (AMD EPYC, Intel Xeon).", "r²SCAN+rVV10 single point in our DFT code, with a search for lower electronic states, 8 runs (160 to 165 atoms): 233 to 584 s each on 16 vCPUs (AMD EPYC, Intel Xeon).", "r²SCAN+rVV10 relaxation of a molecule in our DFT code, with the learned potential PET-MAD choosing the steps, 2 runs (2 to 5 atoms): 15 to 17 s each on 8 vCPUs (AMD EPYC).", "r²SCAN+rVV10 single point of a molecule in our DFT code, with a search for lower electronic states, 2 runs (2 to 5 atoms): 21 to 43 s each on 8 vCPUs (AMD EPYC, Intel Xeon).", "r²SCAN+rVV10 search for saddles and their ends in our DFT code, with the learned potential PET-MAD choosing the steps (165 atoms): 4,757 s on 16 vCPUs (AMD EPYC).", "rev-vdW-DF2 single point of a molecule in our DFT code, with a search for lower electronic states, 2 runs (2 to 5 atoms): 11 to 24 s each on 8 vCPUs (AMD EPYC, Intel Xeon).", "RPBE single point of a molecule in our DFT code, with a search for lower electronic states, 2 runs (2 to 5 atoms): 5 to 7 s each on 8 vCPUs (AMD EPYC, AMD EPYC 9755).", "HSE06-D3(BJ) single point of a molecule in our DFT code, with a search for lower electronic states, 2 runs (2 to 5 atoms): 16 to 25 s each on 8 vCPUs (AMD EPYC, Intel Xeon).", "ωB97M-V single point of a molecule in our DFT code, with a search for lower electronic states, 2 runs (2 to 5 atoms): 42 to 74 s each on 8 vCPUs (AMD EPYC, Intel Xeon).", "rev-vdW-DF2 single point in our DFT code, with a search for lower electronic states (160 atoms): 220 s on 16 vCPUs (AMD EPYC).", "RPBE single point in our DFT code, with a search for lower electronic states (160 atoms): 227 s on 16 vCPUs (AMD EPYC).", "HSE06-D3(BJ) single point in our DFT code, with a search for lower electronic states (160 atoms): 1,156 s on 32 vCPUs (Intel Xeon).", "ωB97M-V single point in our DFT code, with a search for lower electronic states (160 atoms): 4,392 s on 32 vCPUs (AMD EPYC).", "rev-vdW-DF2 single points on 4 structures in our DFT code, with a search for lower electronic states (165 atoms): 1,687 s on 16 vCPUs (AMD EPYC).", "RPBE single points on 4 structures in our DFT code, with a search for lower electronic states (165 atoms): 984 s on 16 vCPUs (AMD EPYC).", "HSE06-D3(BJ) single points on 4 structures in our DFT code, with a search for lower electronic states (165 atoms): 170 s on one H100.", "ωB97M-V single points on 4 structures in our DFT code, with a search for lower electronic states (165 atoms): 577 s on one H100.", "r²SCAN+rVV10 force constants by finite differences in our DFT code, 5 runs (160 to 165 atoms): 995 to 3,810 s each on 16 vCPUs (AMD EPYC, Intel Xeon).", "r²SCAN+rVV10 force constants by finite differences in our DFT code, 2 runs (2 to 5 atoms): 56 to 58 s each on 8 vCPUs (AMD EPYC, Intel Xeon).", "single points of a molecule or a capped cluster in HSE06-D3(BJ), ωB97M-V, r²SCAN+rVV10, in a triple-zeta basis, in our DFT code, 7 runs (2 to 19 atoms): 3 to 50 s each on 8 vCPUs (AMD EPYC, AMD EPYC 9755, Intel Xeon).", "CCSD(T) of a molecule or a capped cluster in a triple-zeta basis, with MP2 in a quadruple-zeta one, in our DFT code (14 atoms): 48 s on 16 vCPUs (Intel Xeon).", "CCSD(T) of a molecule or a capped cluster in a triple-zeta basis, with MP2 in a quadruple-zeta one, in our DFT code, 2 runs (2 to 5 atoms): 5 to 6 s each on 8 vCPUs (AMD EPYC, Intel Xeon).", "CCSD(T) of a molecule or a capped cluster in a triple-zeta basis, with MP2 in a quadruple-zeta one, in our DFT code, 4 runs (17 to 19 atoms): 45 to 64 s each on 32 vCPUs (AMD EPYC)."]}